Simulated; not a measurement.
{"formula": "Tl2Mn3Br8", "space_group": "C2/m", "property": "electric field gradients and quadrupole couplings", "method": {"name": "r²SCAN+U+rVV10 (U = 1.7 eV on Mn)", "program": "dft", "known_error": "In our tests on 74 crystals, none a known magnet or with a U, 83 quadrupole couplings lay typically 10% from the measured ones, but small ones can be far off, and in four salts with nearly degenerate d orbitals Fe's Mössbauer splittings were mostly 1.6 to 3 times too large."}, "notes": ["The gradients are for atoms at rest. Vzz is the tensor's principal value of largest size. A coupling is the size of eQVzz/h, for the isotope's tabulated quadrupole moment Q (Stone, IAEA, INDC(NDS)-0833, 2021). A site's number counts its element's sites in the structure's order.", "Spin–orbit coupling is left out, which can move the gradients at and beside Tl. In our tests it moved some heavy elements' by next to nothing, and Bi's in Bi₂Se₃ by over half.", "We haven't compared a gradient at Tl with measurement, so the known error doesn't cover it.", "The gradients are those of the magnetic state, whose order, uneven filling of the orbitals or slight distortion can give a site a gradient or an asymmetry that the structure's symmetry forbids. Where it makes a site's atoms differ, the largest is given. An NQR line leaves out the hyperfine field of that order, which would split it.", "The remaining notes are on the crystal's structure and ground state.", "In our tests on five chlorides and bromides, the gap in r²SCAN with a U was up to 1.5 eV too narrow.", "With spin–orbit coupling a gap in r²SCAN+U+rVV10 is usually too narrow, so it needn't be nearer the real one than the gap without.", "r²SCAN+U+rVV10 can choose the wrong magnetic order, or give one to a crystal that really has none."], "caution": "Some of these results are doubtful; see the notes after them.", "structure": {"cell": {"a": 15.864, "b": 7.86, "c": 6.881, "beta": 106.99}, "sites": [["Tl", "4i", 0.2601, 0, 0.8335], ["Mn", "2a", 0, 0, 0], ["Mn", "4h", 0, 0.2603, 0.5], ["Br", "4i", 0.0993, 0, 0.3977], ["Br", "4i", 0.3916, 0, 0.5539], ["Br", "8j", 0.096, 0.2396, 0.8918]], "relaxed_in": "r²SCAN+U+rVV10 (U = 1.7 eV on Mn)", "starting_structure": "a calculated one from the Alexandria database"}, "values": {"sites": {"Tl": {"Vzz_1e21_V_per_m2": -9.1, "asymmetry": 0.07}, "Mn1": {"Vzz_1e21_V_per_m2": 2.07, "asymmetry": 0.09, "isotope": "55Mn", "quadrupole_coupling_size_MHz": 16.5, "highest_NQR_line_MHz": 4.95}, "Mn2": {"Vzz_1e21_V_per_m2": -0.63, "asymmetry": 0.6, "isotope": "55Mn", "quadrupole_coupling_size_MHz": 5.06, "highest_NQR_line_MHz": 1.43}, "Br1": {"Vzz_1e21_V_per_m2": 2.85, "asymmetry": 0.99, "isotope": "79Br", "quadrupole_coupling_size_MHz": 21.3, "highest_NQR_line_MHz": 12.3}, "Br2": {"Vzz_1e21_V_per_m2": -16.8, "asymmetry": 0.1, "Vzz_axis": "at 88° to its shortest bond (to Mn)", "isotope": "79Br", "quadrupole_coupling_size_MHz": 125, "highest_NQR_line_MHz": 62.7}, "Br3": {"Vzz_1e21_V_per_m2": -13.0, "asymmetry": 0.14, "Vzz_axis": "at 86° to its shortest bond (to Mn)", "isotope": "79Br", "quadrupole_coupling_size_MHz": 97.1, "highest_NQR_line_MHz": 48.7}}}, "ground_state": {"method": "r²SCAN+U+rVV10", "program": "dft", "energy_above_hull_meV_per_atom": 49, "magnetic_order": "antiferromagnetic"}, "notes_on_the_results": {"notes": ["By Löwdin's projections, Br1's p orbital along the axis of Vzz holds 1.83 electrons, and the two across it 1.87 each on average; Br2's p orbital along the axis of Vzz holds 1.94 electrons, and the two across it 1.82 each on average; Br3's p orbital along the axis of Vzz holds 1.89 electrons, and the two across it 1.82 each on average. These counts move charge from anions to cations, so they compare only between sites with like neighbours, and to about 0.03 electron. In our tests an imbalance of under 0.2 electron followed the gradient poorly.", "Where the asymmetry is near 1, Vzz's sign and axis say little."]}, "run_times": {"this_property": ["r²SCAN+U+rVV10 single point with electric field gradients (26 atoms, 64 k-points, spin-polarised): 46 s on 16 vCPUs (AMD EPYC).", "r²SCAN+U+rVV10 single point (26 atoms, 64 k-points, spin-polarised): 64 s on 16 vCPUs (AMD EPYC).", "Together these used 29 vCPU-minutes."]}}